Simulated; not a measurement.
{"formula": "PrSc3S6", "space_group": "P2_1/m", "property": "band gap", "method": {"name": "HSE06, without phonons or spin–orbit coupling", "program": "our DFT code", "known_error": "In our tests on six semiconductors with 4f electrons in the core, HSE06's gap was narrower than the measured one, mostly an edge of absorption, by 0.35 eV on average and by up to 0.6."}, "notes": ["Real 4f levels can lie within the gap, and absorb light below it.", "The remaining notes are on the crystal's structure and ground state.", "Pr is calculated as trivalent, with its 4f electrons held in the core, so their moment and levels are left out. Its PAW file is pslibrary's, regenerated with an added f projector that was set by agreement with VASP."], "values": {"band_gap_eV": 1.43, "gap_type": "direct", "valence_top_at": "Γ", "conduction_bottom_at": "Γ", "least_direct_gap_eV": 1.43}, "structure": {"cell": {"a": 10.695, "b": 3.821, "c": 10.909, "beta": 109.42}, "sites": [["Pr", "2e", 0.0538, 0.25, 0.2009], ["Sc", "2e", 0.1615, 0.25, 0.5905], ["Sc", "2e", 0.4485, 0.25, 0.3359], ["Sc", "2e", 0.6776, 0.25, 0.9993], ["S", "2e", 0.1267, 0.25, 0.9654], ["S", "2e", 0.3904, 0.25, 0.5551], ["S", "2e", 0.4766, 0.25, 0.112], ["S", "2e", 0.7223, 0.25, 0.7668], ["S", "2e", 0.7957, 0.25, 0.2517], ["S", "2e", 0.919, 0.25, 0.5858]], "relaxed_in": "r²SCAN", "starting_structure": "a calculated one from the Alexandria database"}, "ground_state": {"method": "r²SCAN", "program": "our DFT code", "energy_above_hull_meV_per_atom": 26, "band_gap_eV": 0.93, "magnetic_order_without_4f_moments": "none"}, "run_times": {"this_property": ["Our DFT code, HSE06 single point with band energies (20 atoms, 48 k-points, bands at 2 k-points): 2.8 min on 32 vCPUs (AMD EPYC)."]}}